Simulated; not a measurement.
{"formula": "La2In2Sn", "space_group": "Cmcm", "property": "Mössbauer parameters", "of": {"nucleus": "119Sn"}, "method": {"name": "r²SCAN", "program": "dft", "known_error": "In our tests its isomer shifts missed 27 measured ones by 0.12 mm/s on average, and its splittings were typically a quarter off, and too large for tin(II)."}, "notes": ["The parameters are for atoms at rest. Velocities are for the γ ray of 23.87 keV. The splitting has the sign of eQVzz, for the excited level's tabulated quadrupole moment Q of −132 mb (Stone, IAEA, INDC(NDS)-0833, 2021).", "The hyperfine field rests on the calculated magnetic order, leaves out its orbital and dipolar parts, and isn't given as a value. At Sb in Pd₂MnSb it was 15% too large (Phys. Rev. C 13, OSTI 7362589).", "The isomer shift is against CaSnO₃ or SnO₂, from the density at the nucleus by a straight line that is fitted to the measured shifts of 27 sites. How well it ranks similar crystals hasn't been tested.", "Spin–orbit coupling is left out, which can move the gradients at and beside In and Sn. In our tests it moved some heavy elements' by next to nothing, and Bi's in Bi₂Se₃ by over half.", "The gradients are those of the magnetic state, whose order, uneven filling of the orbitals or slight distortion can give a site a gradient or an asymmetry that the structure's symmetry forbids."], "caution": "The crystal's structure or ground state is in some doubt; see the notes after the results.", "structure": {"cell": {"a": 4.507, "b": 28.83, "c": 4.763}, "sites": [["La", "4c", 0, 0.0737, 0.25], ["La", "4c", 0, 0.704, 0.25], ["In", "4c", 0, 0.3815, 0.25], ["In", "4c", 0, 0.4766, 0.25], ["Sn", "4c", 0, 0.8204, 0.25]], "relaxed_in": "r²SCAN", "starting_structure": "a guess, made by putting other elements into a structure that a learned potential had relaxed, and scaling its cell"}, "values": {"sites": {"Sn": {"isomer_shift_mm_per_s": 1.9, "quadrupole_splitting_mm_per_s": 0.84, "Vzz_1e21_V_per_m2": -10.2, "asymmetry": 0.13, "Vzz_axis": "along c", "contact_hyperfine_field_T": null}}}, "ground_state": {"method": "r²SCAN", "program": "dft", "energy_above_hull_meV_per_atom": 26, "magnetic_order": "ferromagnetic", "kind_of_order_is_decided_in_this_method": false}, "notes_on_the_results": {"notes": ["At Sn the calculation gives a contact hyperfine field of −6.2 T, counted as positive along the crystal's net spin moment.", "By Löwdin's projections, Sn's valence shell holds 1.31 s and 3.00 p electrons, of which the p orbital along the axis of Vzz holds 1.11 electrons, and the two across it 0.95 each on average. These counts move charge from anions to cations, so they compare only between sites with like neighbours, and to about 0.03 electron. In our tests an imbalance of under 0.2 electron followed the gradient poorly. In a few test crystals an s electron was worth about +3.6 mm/s of shift, and a p electron −0.4.", "The remaining notes are on the crystal's structure and ground state.", "The magnetic order is undecided, since a rougher run with opposed spins, which are slight within the atomic spheres, ended near or below parallel spins and wasn't followed up. DFT often gives a metal weak moments that the real one lacks, so this one's may not be real."]}, "run_times": {"this_property": ["r²SCAN single point with electric field gradients, 2 runs (10 atoms, spin-polarised): 54 s (630 k-points) and 3.4 min (1,440 k-points) on 16 vCPUs (AMD EPYC).", "r²SCAN single point (10 atoms, 432 k-points, spin-polarised): 49 s on 16 vCPUs (AMD EPYC).", "Together these used 81 vCPU-minutes."]}}